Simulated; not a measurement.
{"formula": "La4OS4Cl2", "space_group": "Cmc2_1", "property": "Bader charges", "method": {"name": "r²SCAN, with Bader's analysis of the density", "program": "our DFT code", "known_error": "In our tests on over 100 crystals, our DFT code's and VASP's mean charges of an element differed by 0.01 e in the median, and by about 0.3 e at most, in perchlorates, where our DFT code's match a calculation with all the electrons."}, "notes": ["A Bader charge is not an oxidation state: in a salt it's usually smaller, and in an alloy it also counts how the atoms share the space.", "Our own script averages the atoms' charges, and gives any maximum of the density on a bond between two like atoms of a non-metal or metalloid to those atoms.", "The remaining notes are on the crystal's structure and ground state.", "The gap in r²SCAN is typically 20 to 30% too narrow, by our tests."], "structure": {"cell": {"a": 9.271, "b": 16.351, "c": 7.045}, "sites": [["La", "4a", 0, 0.1808, 0], ["La", "4a", 0, 0.3054, 0.4494], ["La", "8b", 0.2083, 0.1001, 0.4682], ["O", "4a", 0, 0.1676, 0.3463], ["S", "4a", 0, 0.039, 0.7492], ["S", "4a", 0, 0.3675, 0.0711], ["S", "8b", 0.2073, 0.239, 0.7327], ["Cl", "8b", 0.201, 0.4338, 0.5716]], "relaxed_in": "r²SCAN", "starting_structure": "a calculated one from the Materials Project"}, "values": {"mean_charges_e": {"La": 2.01, "O": -1.36, "S": -1.28, "Cl": -0.78}, "mean_basin_volumes_Å3": {"La": 20.3, "O": 13.3, "S": 28.6, "Cl": 28.9}}, "ground_state": {"method": "r²SCAN", "program": "our DFT code", "energy_above_hull_meV_per_atom": 16, "magnetic_order": "none"}, "run_times": {"this_property": ["Our DFT code, r²SCAN single point with Bader charges (22 atoms, 80 k-points): 13 s on 16 vCPUs (AMD EPYC)."]}}